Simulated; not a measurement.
{"formula": "Cr2Pd9Ag", "space_group": "P4/mmm", "property": "Bader charges", "method": {"name": "r²SCAN, with Bader's analysis of the density", "program": "our DFT code", "known_error": "In our tests on over 100 crystals, our DFT code's and VASP's mean charges of an element differed by 0.01 e in the median, and by about 0.3 e at most, in perchlorates, where our DFT code's match a calculation with all the electrons."}, "notes": ["Sites are numbered by element in the order of the structure's list, and are given only where an element's atoms differ by 0.05 e or more.", "A Bader charge is not an oxidation state: in a salt it's usually smaller, and in an alloy it also counts how the atoms share the space.", "Our own script averages the atoms' charges, and gives any maximum of the density on a bond between two like atoms of a non-metal or metalloid to those atoms.", "Electrons between the atoms, as in an electride, count as an atom's unless the density has a maximum there.", "The remaining notes are on the crystal's structure and ground state.", "r²SCAN puts the magnetic metals Cr, Fe and Co too low in energy beside many of their compounds, so one that has been made can seem unstable, most of all where that element is among its competing phases.", "r²SCAN can give a metal moments that are too large, or that the real one lacks, and can choose the wrong order."], "structure": {"cell": {"a": 3.915, "c": 11.725}, "sites": [["Cr", "2g", 0, 0, 0.3342], ["Pd", "1c", 0.5, 0.5, 0], ["Pd", "2e", 0, 0.5, 0.5], ["Pd", "2h", 0.5, 0.5, 0.3367], ["Pd", "4i", 0, 0.5, 0.1732], ["Ag", "1a", 0, 0, 0]], "relaxed_in": "r²SCAN", "starting_structure": "a calculated one from the Alexandria database"}, "values": {"mean_charges_e": {"Cr": 1.04, "Pd": -0.25, "Ag": 0.15}, "charges_of_unlike_sites_e": {"Pd1": -0.09, "Pd2": -0.34, "Pd3": -0.3, "Pd4": -0.21}, "mean_basin_volumes_Å3": {"Cr": 10.6, "Pd": 15.9, "Ag": 15.0}}, "ground_state": {"method": "r²SCAN", "program": "our DFT code", "energy_above_hull_meV_per_atom": 5, "magnetic_order": "antiferromagnetic"}, "run_times": {"this_property": ["Our DFT code, r²SCAN single point with Bader charges (24 atoms, 294 k-points, spin-polarised): 96 s on 16 vCPUs (AMD EPYC)."]}}